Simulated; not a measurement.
{"formula": "MgCoO2", "space_group": "P2_1/m", "property": "phonon spectrum", "method": {"name": "harmonic phonons by finite displacements in r²SCAN+U", "program": "The DFT code for the forces and phonopy 4.13 for the interpolation, with our own scripts for the force constants and sums", "known_error": "In our tests of r²SCAN on magnetic insulators, mostly with a U, the highest optical frequency at Γ, without any longitudinal shift, was typically 1% from the measured one and at worst 35% (17 crystals), and the entropy, which lacks the spins' part, up to 22% too low (4)."}, "notes": ["The force constants are from frozen waves at 12 distinct wavevectors, on a superlattice that is at least 11 Å across.", "The LO–TO splitting is from Born charges and ε∞ found by perturbation theory with PBEsol+U, on the crystal as relaxed in PBEsol+U, with a U of 3.32 eV on Co, so the longitudinal modes and the highest frequency are less sure than the rest.", "The optical frequencies at Γ are without the shift of the longitudinal modes.", "The sums over the modes are given whether or not the crystal survives to each temperature, and leave out anharmonicity, thermal expansion and the spins' part.", "An instability between the calculated wavevectors could be missed, as could a weak one to a uniform strain.", "The Debye temperature is that of a Debye spectrum with the same mean frequency, and can lie far from the usual one, which rests on the sound waves.", "The dispersion's lines are in the reciprocal axes of the conventional cell, and run from Γ up to the wave that doubles the primitive cell. A point with * is interpolated, which is least sure for the lowest branches, and can make a real mode imaginary. At ζ = 0 the longitudinal modes have their shift for that direction.", "Wavevectors q are in the reciprocal axes of the conventional cell.", "The remaining notes are on the crystal's structure and ground state.", "In our tests on oxides, the gap in r²SCAN with a U missed measured ones by 0.5 eV on average, and was about as often too wide as too narrow.", "r²SCAN+U can choose the wrong magnetic order, or give one to a crystal that really has none."], "values": {"has_imaginary_modes": false, "highest_frequency_cm-1": 660, "optical_frequencies_at_gamma_cm-1": [163, 169, 171, 174, 180, 190, 197, 206, 207, 238, 240, 242, 244, 256, 279, 299, 326, 326, 329, 331, 342, 359, 362, 368, 373, 374, 374, 377, 379, 388, 389, 393, 404, 404, 429, 434, 434, 434, 506, 539, 541, 573, 574, 583, 596], "highest_longitudinal_frequency_at_gamma_cm-1": 646, "frequencies_at_zone_boundary_cm-1": {"q = (0, 0, 1/2)": [101, 102, 102, 107, 162, 162, 171, 185, 188, 198, 207, 208, 214, 219, 237, 255, 258, 266, 299, 316, 332, 332, 337, 347, 356, 361, 364, 364, 375, 381, 383, 385, 393, 395, 399, 413, 420, 424, 428, 454, 509, 520, 535, 543, 577, 597, 623, 638], "q = (1/2, 0, 0)": [101, 103, 112, 112, 158, 165, 166, 171, 172, 181, 202, 215, 230, 239, 243, 250, 259, 270, 272, 329, 335, 338, 341, 353, 355, 360, 370, 379, 382, 385, 391, 394, 394, 402, 404, 409, 410, 416, 419, 428, 502, 532, 538, 541, 584, 597, 607, 660], "q = (1/2, 0, 1/2)": [113, 117, 122, 125, 148, 152, 155, 171, 189, 195, 199, 226, 228, 231, 255, 257, 266, 272, 282, 302, 313, 324, 324, 331, 333, 341, 365, 368, 387, 388, 391, 396, 398, 405, 406, 412, 433, 458, 474, 476, 482, 490, 556, 558, 560, 576, 610, 627], "q = (1/2, 1/2, 0)": [174, 174, 187, 187, 190, 190, 198, 198, 227, 227, 237, 237, 281, 281, 294, 294, 312, 312, 335, 335, 342, 342, 360, 360, 375, 375, 387, 387, 409, 409, 410, 410, 415, 415, 431, 431, 437, 437, 453, 453, 489, 489, 521, 521, 546, 546, 555, 555], "q = (1/2, 1/2, 1/2)": [177, 177, 186, 186, 192, 192, 201, 201, 224, 224, 235, 235, 280, 280, 302, 302, 310, 310, 316, 316, 326, 326, 344, 344, 385, 385, 396, 396, 401, 401, 422, 422, 429, 429, 438, 438, 455, 455, 462, 462, 469, 469, 525, 525, 529, 529, 557, 557], "q = (0, 1/2, 0)": [177, 177, 185, 185, 187, 187, 199, 199, 220, 220, 243, 243, 282, 282, 289, 289, 317, 317, 325, 325, 344, 344, 355, 355, 361, 361, 398, 398, 409, 409, 421, 421, 427, 427, 430, 430, 435, 435, 436, 436, 507, 507, 529, 529, 532, 532, 552, 552], "q = (0, 1/2, 1/2)": [178, 178, 183, 183, 191, 191, 200, 200, 210, 210, 245, 245, 275, 275, 298, 298, 323, 323, 338, 338, 341, 341, 362, 362, 379, 379, 382, 382, 395, 395, 404, 404, 410, 410, 441, 441, 442, 442, 449, 449, 497, 497, 515, 515, 548, 548, 557, 557]}, "dispersion_cm-1": {"(ζ, 0, 0)": {"ζ = 0": [0, 0, 0, 163, 169, 171, 174, 180, 190, 197, 206, 207, 238, 240, 242, 244, 256, 279, 306, 326, 329, 331, 336, 342, 359, 362, 368, 373, 374, 377, 379, 387, 388, 393, 398, 404, 429, 434, 434, 434, 506, 539, 541, 554, 574, 583, 596, 645], "ζ = 1/4*": [55, 56, 97, 151, 155, 163, 166, 170, 179, 194, 201, 222, 239, 241, 246, 249, 257, 268, 286, 328, 330, 334, 334, 354, 357, 365, 365, 379, 380, 382, 387, 390, 392, 396, 399, 404, 413, 429, 430, 431, 504, 530, 546, 549, 571, 593, 604, 653], "ζ = 1/2": [101, 103, 112, 112, 158, 165, 166, 171, 172, 181, 202, 215, 230, 239, 243, 250, 259, 270, 272, 329, 335, 338, 341, 353, 355, 360, 370, 379, 382, 385, 391, 394, 394, 402, 404, 409, 410, 416, 419, 428, 502, 532, 538, 541, 584, 597, 607, 660]}, "(0, ζ, 0)": {"ζ = 0": [0, 0, 0, 163, 169, 171, 174, 180, 190, 197, 206, 207, 238, 240, 242, 244, 256, 279, 299, 326, 326, 329, 332, 342, 359, 362, 371, 374, 374, 377, 377, 379, 388, 389, 404, 404, 429, 434, 434, 434, 506, 539, 541, 573, 574, 583, 596, 604], "ζ = 1/4": [114, 125, 178, 179, 182, 187, 190, 199, 201, 206, 220, 236, 245, 266, 269, 290, 292, 301, 321, 327, 331, 336, 344, 357, 359, 366, 369, 383, 384, 391, 398, 406, 406, 426, 428, 431, 431, 436, 437, 477, 483, 514, 515, 542, 544, 551, 557, 619], "ζ = 1/2": [177, 177, 185, 185, 187, 187, 199, 199, 220, 220, 243, 243, 282, 282, 289, 289, 317, 317, 325, 325, 344, 344, 355, 355, 361, 361, 398, 398, 409, 409, 421, 421, 427, 427, 430, 430, 435, 435, 436, 436, 507, 507, 529, 529, 532, 532, 552, 552]}, "(0, 0, ζ)": {"ζ = 0": [0, 0, 0, 163, 169, 171, 174, 180, 190, 197, 207, 207, 239, 240, 242, 244, 256, 279, 300, 326, 326, 329, 331, 342, 359, 362, 368, 373, 374, 374, 377, 379, 388, 393, 399, 404, 429, 434, 434, 434, 506, 539, 541, 572, 574, 579, 596, 623], "ζ = 1/4*": [53, 55, 94, 140, 147, 171, 180, 183, 186, 200, 202, 219, 220, 223, 238, 254, 262, 292, 300, 304, 330, 330, 331, 352, 354, 361, 363, 364, 369, 379, 380, 385, 394, 400, 400, 410, 424, 430, 431, 440, 504, 529, 545, 556, 565, 593, 613, 630], "ζ = 1/2": [101, 102, 102, 107, 162, 162, 171, 185, 188, 198, 207, 208, 214, 219, 237, 255, 258, 266, 299, 316, 332, 332, 337, 347, 356, 361, 364, 364, 375, 381, 383, 385, 393, 395, 399, 413, 420, 424, 428, 454, 509, 520, 535, 543, 577, 597, 623, 638]}}, "density_of_states": {"bin_width_cm-1": 40, "percent_of_modes": [0, 0, 1, 4, 12, 8, 6, 6, 12, 15, 14, 5, 5, 7, 3, 2, 0]}, "mean_frequency_cm-1": 348, "mean_frequency_by_element_cm-1": {"Mg": 340, "Co": 214, "O": 419}, "debye_temperature_of_the_mean_frequency_K": 667, "widest_gap_cm-1": 0, "zero_point_energy_meV_per_atom": 64.7, "vibrational_free_energy_meV_per_atom": {"50 K": 65, "100 K": 64, "200 K": 58, "298 K": 44, "600 K": -35, "1000 K": -196}, "vibrational_entropy_J_per_K_mol_atoms": {"50 K": 0.4, "100 K": 2.6, "200 K": 10.0, "298 K": 17.0, "600 K": 32.2, "1000 K": 44.5}, "isochoric_heat_capacity_J_per_K_mol_atoms": {"50 K": 1.2, "100 K": 6.2, "200 K": 15.2, "298 K": 19.6, "600 K": 23.4, "1000 K": 24.4}, "isochoric_specific_heat_at_298_K_J_per_g_K": 0.679, "mean_on_site_force_constant_N_per_m": {"Mg": 179, "Co": 180, "O": 175}, "rms_displacement_along_one_axis_at_298_K_Å": {"Mg": 0.066, "Co": 0.063, "O": 0.068}, "rms_displacement_along_one_axis_at_0_K_Å": {"Mg": 0.048, "Co": 0.039, "O": 0.053}, "rms_displacement_by_axis_at_298_K_Å": {"Mg": {"a": 0.066, "b": 0.065, "c": 0.065}, "Co": {"a": 0.065, "b": 0.063, "c": 0.063}, "O": {"a": 0.068, "b": 0.068, "c": 0.068}}}, "structure": {"cell": {"a": 7.312, "b": 2.997, "c": 7.345, "beta": 109.43}, "sites": [["Mg", "2e", 0.0616, 0.25, 0.1891], ["Mg", "2e", 0.8117, 0.25, 0.4344], ["Co", "2e", 0.3124, 0.25, 0.94], ["Co", "2e", 0.5637, 0.25, 0.6857], ["O", "2e", 0.0603, 0.25, 0.685], ["O", "2e", 0.3072, 0.25, 0.439], ["O", "2e", 0.5646, 0.25, 0.1895], ["O", "2e", 0.8178, 0.25, 0.936]], "relaxed_in": "r²SCAN+U (U = 2.3 eV on Co)", "starting_structure": "a calculated one from the Materials Project"}, "ground_state": {"method": "r²SCAN+U", "program": "dft", "energy_above_hull_meV_per_atom": 4, "magnetic_order": "antiferromagnetic"}, "notes_on_the_results": {"notes": ["The zone's boundary is listed only where a wave doubles the cell. The softest mode there has 70% of its kinetic energy on Co and 21% on O, and moves the atoms mostly along b. Co moves furthest.", "The spectrum has no gap wider than 6 cm⁻¹.", "The forces are those of its calculated antiferromagnetic order at 0 K."]}, "run_times": {"this_property": ["r²SCAN+U single point, 181 runs (spin-polarised): from 18 s (32 atoms, 64 k-points) to 3.6 min (128 atoms, 16 k-points) on 16 vCPUs, summing to 4.9 h.", "PBEsol+U single point, 3 runs (32 atoms, spin-polarised): from 25 s (36 k-points) to 4.8 min (140 k-points) on 4 vCPUs, summing to 5.7 min.", "PBEsol+U search for the lowest filling of the orbitals (32 atoms, 10 k-points, spin-polarised, light settings): 62 s on 4 vCPUs (Intel Xeon 6975P-C).", "PBEsol+U relaxation (32 atoms, 36 k-points, spin-polarised, 6 steps): 16 s on 16 vCPUs (Intel Xeon).", "PBEsol+U single point with band energies (32 atoms, 140 k-points, bands at 82 k-points, spin-polarised): 73 s on 4 vCPUs (Intel Xeon 6975P-C).", "PBEsol+U single point with band energies (32 atoms, 140 k-points, bands at 33 k-points, spin-polarised): 4 s on one H100 GPU.", "PBEsol+U DFPT permittivity and Born charges with their ground state (32 atoms, 60 k-points, 240-point k-mesh for the field's response in a reduced basis, spin-polarised): 5.3 min on 32 vCPUs (AMD EPYC).", "phonopy, phonon spectrum and thermal properties from given force constants (16 atoms): 5 s on 4 vCPUs (AMD EPYC).", "phonopy, phonon density of states from given force constants (16 atoms): 3 s on 4 vCPUs (AMD EPYC).", "phonopy, phonon dispersion from given force constants (16 atoms): 1 s on 4 vCPUs (Intel Xeon).", "Together these used 82 vCPU-hours and 4 s of an H100."]}}